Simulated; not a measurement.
{"formula": "BaCa2In6O12", "space_group": "P-6", "property": "band gap", "method": {"name": "HSE06, without phonons or spin–orbit coupling, but for the values that name the coupling", "program": "dft", "known_error": "In our tests on 31 oxides and halides of Zn, Cd, Ga, In, Ge, Sn or Sb, HSE06's gap was nearly always narrower than the measured one, by 0.55 eV on average."}, "notes": ["HSE06's band edges were sought on its k-mesh, at points where the ground state's bands lie at or near their edges, and where its own levels pointed to a narrower gap. So a place that symmetry doesn't fix is usually taken from those bands, and is only rough.", "Coordinates of k are in the reciprocal axes of the conventional cell."], "structure": {"cell": {"a": 9.907, "c": 3.249}, "sites": [["Ba", "1a", 0, 0, 0], ["Ca", "1c", "1/3", "2/3", 0], ["Ca", "1f", "2/3", "1/3", 0.5], ["In", "3j", 0.005, 0.353, 0], ["In", "3k", 0.3525, 0.3483, 0.5], ["O", "3j", 0.1126, 0.8019, 0], ["O", "3j", 0.5316, 0.3975, 0], ["O", "3k", 0.1304, 0.5285, 0.5], ["O", "3k", 0.2859, 0.1017, 0.5]], "relaxed_in": "r²SCAN", "starting_structure": "a calculated one from the Alexandria database"}, "values": {"band_gap_eV": 3.61, "gap_type": "indirect, but nearly direct", "valence_top_at": "near k = (0, 0, 0.08)", "conduction_bottom_at": "Γ", "least_direct_gap_eV": 3.62, "least_direct_gap_at": "Γ", "band_gap_with_spin_orbit_eV": 3.61}, "ground_state": {"method": "r²SCAN", "program": "dft", "energy_above_hull_meV_per_atom": 0, "band_gap_eV": 2.75, "magnetic_order": "none"}, "notes_on_the_results": {"notes": ["At their nearest, the two edges' k-points lie 0.15 Å⁻¹ apart.", "Spin–orbit coupling doesn't change the gap in r²SCAN on this structure, and so is taken not to change HSE06's."]}, "run_times": {"this_property": ["HSE06 single point with band energies (21 atoms, 63 k-points, bands at 5 k-points): 53 s on 16 vCPUs (AMD EPYC).", "r²SCAN+SOC single point with band energies (21 atoms, 63 k-points, with a search for the band edges over many further k-points): 51 s on 16 vCPUs (AMD EPYC).", "Together these used 28 vCPU-minutes.", "Of these, the runs added for a study of the band edges with spin–orbit coupling (methods run: r²SCAN+SOC) used 14 vCPU-minutes.", "A calculation may also rest on runs that weren't added for it."]}}